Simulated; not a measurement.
{"material": "monolayer PtSe₂ on NbSe₂", "family": "contacts to monolayer semiconductors", "design": {"channel": "PtSe2", "contact": "NbSe2", "face": null}, "system": "monolayer PtSe₂ on NbSe₂", "channel": "PtSe₂", "contact": "NbSe₂", "contact_structure": "2H", "contact_face": "(0001)", "method": "One unstrained sheet on a slab of the contact, relaxed in r²SCAN+rVV10 by our DFT code, with 0.1 eV of Gaussian smearing, from a structure that the learned potential PET-MAD had chosen and relaxed. The free sheet's HSE06 band edges, with spin–orbit shifts from r²SCAN in VASP, are placed by the electrostatic potential at the sheet's innermost atoms. The values are the cells' weighted mean.", "check_against_measurements": {"summary": "Against published spectra of 18 monolayers on clean conductors (such as those of Bruix et al.), hole barriers were 0.20 eV off (root mean square, and 0.64 at worst), and the change from one channel to another 0.13 eV off, while three monolayer transistors' electron barriers (Xing et al. and Liu et al.) were 0.16 to 0.63 eV under the calculated ones. The change from one contact to another is much less sure: in those spectra it was 0.23 eV off, no better than predicting no change (0.20), and in devices, mostly of thicker flakes that were calculated as one sheet, it was 0.34 eV off against 0.42, a gain that rests on one laboratory's series, with only 5 of 14 large calculated changes measured at half their size or more. One more measured contact gave no result, as its relaxation didn't settle. A later comparison, with one spectrum each of MoSSe, WSSe, PtTe₂, phosphorene, arsenene and PbI₂ (such as that of Sakano et al.), was worse: their hole barriers were 0.38 eV off (0.73 for phosphorene), and a change of channel 0.41 eV, against 0.73 for predicting none. Beyond those, only the dichalcogenides of Mo and W, PtSe₂, InSe and GaSe were compared. The other properties, the metallic compounds and most of the other contacts weren't.", "properties": {"electron barrier": {"bar": "missed, with an error of 0.23 eV in a change of contact in spectra, against 0.20 for predicting no change, though it met the bar in devices and, over all the spectra, for a change of channel", "least_change_taken_as_resolved": "0.45 eV"}, "hole barrier": {"bar": "missed, with an error of 0.23 eV in a change of contact in spectra, against 0.20 for predicting no change, though it met the bar in devices and, over all the spectra, for a change of channel", "least_change_taken_as_resolved": "0.45 eV"}}, "failed": {"a barrier's change between two contacts, against spectra": "an error in a change of 0.23 eV, against a bar of 0.40 and 0.20 for predicting no change, though it beat that against devices"}}, "limits": "This is an ideal, clean and static contact to an undoped sheet, unlike a metal that is evaporated straight onto one. The free sheet's edges are moved rigidly, which leaves out the contact's screening of the gap and the mixing of their states. Barriers read from transistors can be far lower. Only pure Fe, Co and Ni have spin, and no charge density wave is looked for. The sheet can shift one thin slab's work function by up to about 0.3 eV.", "definitions": "The electron barrier is the sheet's conduction edge less the Fermi level, and the hole barrier the Fermi level less its valence edge. The spacing is between the two facing planes of atoms. The work of separation parts the two without letting either relax.", "free_sheet": {"structure": "1T", "lattice_A": [3.684, 3.684], "ionisation_energy_eV": 5.874, "electron_affinity_eV": 4.133}, "values": {"electron_barrier_eV": 1.308, "hole_barrier_eV": 0.434, "work_function_of_slab_underside_eV": 5.773, "vacuum_level_change_on_adding_sheet_eV": -0.334, "rigid_work_of_separation_J_per_m2": 0.303, "spacing_between_outer_planes_A": 3.272}, "cells": [{"contact_thickness": "2 layers", "contact_strains": [0.0213, 0.0213], "area_A2": 141.08, "weight": 0.189, "values": {"electron_barrier_eV": 1.404, "hole_barrier_eV": 0.338, "work_function_of_slab_underside_eV": 5.858, "vacuum_level_change_on_adding_sheet_eV": -0.322, "rigid_work_of_separation_J_per_m2": 0.29, "spacing_between_outer_planes_A": 3.286}, "largest_force_eV_per_A": 0.028, "structure_from_learned_potential": {"cell_A": [[0.0, 12.763, 0.0], [-11.053, -6.382, 0.0], [0.0, 0.0, 29.482]], "symbols": ["Pt", "Se", "Se", "Pt", "Se", "Se", "Pt", "Se", "Se", "Pt", "Se", "Se", "Pt", "Se", "Se", "Pt", "Se", "Se", "Pt", "Se", "Se", "Pt", "Se", "Se", "Pt", "Se", "Se", "Pt", "Se", "Se", "Pt", "Se", "Se", "Pt", "Se", "Se", "Se", "Se", "Se", "Se", "Se", "Se", "Se", "Se", "Se", "Se", "Se", "Se", "Se", "Nb", "Nb", "Nb", "Nb", "Nb", "Nb", "Nb", "Nb", "Nb", "Nb", "Nb", "Nb", "Nb", "Se", "Se", "Se", "Se", "Se", "Se", "Se", "Se", "Se", "Se", "Se", "Se", "Se", "Se", "Se", "Se", "Se", "Se", "Se", "Se", "Se", "Se", "Se", "Se", "Se", "Se", "Nb", "Nb", "Nb", "Nb", "Nb", "Nb", "Nb", "Nb", "Nb", "Nb", "Nb", "Nb", "Nb", "Se", "Se", "Se", "Se", "Se", "Se", "Se", "Se", "Se", "Se", "Se", "Se", "Se"], "positions_A": [[-17.277, -0.11, 21.103], [-17.284, 2.001, 22.465], [-15.413, 0.956, 19.813], [-13.581, -0.104, 21.138], [-13.581, 2.021, 22.478], [-11.737, 0.965, 19.818], [-15.435, 3.077, 21.151], [-15.451, 5.21, 22.478], [-13.598, 4.156, 19.845], [-17.288, 6.266, 21.13], [-17.288, 8.407, 22.435], [-15.453, 7.328, 19.812], [-11.744, 3.093, 21.141], [-11.751, 5.226, 22.471], [-9.92, 4.169, 19.794], [-13.605, 6.284, 21.151], [-13.61, 8.42, 22.471], [-11.774, 7.357, 19.82], [-15.441, 9.471, 21.11], [-15.438, 11.593, 22.445], [-13.584, 10.536, 19.804], [-8.067, 3.086, 21.092], [-8.067, 5.21, 22.43], [-6.222, 4.148, 19.764], [-9.916, 6.284, 21.123], [-9.919, 8.402, 22.477], [-8.073, 7.344, 19.793], [-11.756, 9.474, 21.146], [-11.744, 11.599, 22.482], [-9.914, 10.525, 19.812], [-8.074, 9.456, 21.141], [-8.071, 11.583, 22.474], [-6.23, 10.506, 19.825], [-9.904, 12.654, 21.137], [-9.893, 14.79, 22.455], [-8.076, 13.705, 19.79], [-0.024, 0.043, 16.593], [-0.877, 3.498, 16.614], [-3.401, 1.037, 16.578], [-5.962, -1.379, 16.572], [-8.528, -3.843, 16.612], [-1.762, 6.942, 16.588], [-4.284, 4.489, 16.625], [-6.82, 2.034, 16.63], [-9.386, -0.419, 16.617], [-2.588, 10.372, 16.525], [-5.146, 7.952, 16.584], [-7.686, 5.471, 16.636], [-10.255, 2.993, 16.603], [-1.421, 1.543, 14.959], [-2.306, 4.966, 14.976], [-4.844, 2.527, 14.982], [-7.405, 0.088, 14.974], [-9.951, -2.382, 14.978], [-3.164, 8.392, 14.924], [-5.707, 5.955, 14.988], [-8.249, 3.502, 15.0], [-10.805, 1.033, 14.971], [-3.998, -0.896, 14.914], [-6.566, -3.352, 14.954], [-9.091, 6.939, 14.984], [-0.573, 10.859, 14.935], [-0.011, 0.069, 13.322], [-0.878, 3.51, 13.333], [-3.418, 1.074, 13.319], [-6.0, -1.388, 13.316], [-8.548, -3.858, 13.335], [-1.735, 6.918, 13.321], [-4.294, 4.487, 13.345], [-6.834, 2.045, 13.349], [-9.387, -0.424, 13.336], [-2.574, 10.369, 13.3], [-5.163, 7.914, 13.324], [-7.688, 5.46, 13.354], [-10.218, 2.993, 13.333], [-1.984, -0.491, 10.269], [-2.834, 2.945, 10.269], [-5.385, 0.491, 10.269], [-7.936, -1.964, 10.269], [-10.486, -4.418, 10.269], [-3.684, 6.382, 10.269], [-6.235, 3.927, 10.269], [-8.786, 1.473, 10.269], [-0.283, 5.4, 10.269], [-4.535, 9.818, 10.269], [-7.086, 7.363, 10.269], [-9.636, 4.909, 10.269], [-1.134, 8.836, 10.269], [-1.417, 1.473, 8.643], [-2.267, 4.909, 8.643], [-4.818, 2.454, 8.643], [-7.369, 0.0, 8.643], [-9.92, -2.454, 8.643], [-3.118, 8.345, 8.643], [-5.668, 5.891, 8.643], [-8.219, 3.436, 8.643], [-10.77, 0.982, 8.643], [-3.968, -0.982, 8.643], [-6.519, -3.436, 8.643], [-9.069, 6.872, 8.643], [-0.567, 10.8, 8.643], [-1.984, -0.491, 7.0], [-2.834, 2.945, 7.0], [-5.385, 0.491, 7.0], [-7.936, -1.964, 7.0], [-10.486, -4.418, 7.0], [-3.684, 6.382, 7.0], [-6.235, 3.927, 7.0], [-8.786, 1.473, 7.0], [-0.283, 5.4, 7.0], [-4.535, 9.818, 7.0], [-7.086, 7.363, 7.0], [-9.636, 4.909, 7.0], [-1.134, 8.836, 7.0]]}, "structure_after_dft": {"cell_A": [[0.0, 12.763, 0.0], [-11.053, -6.382, 0.0], [0.0, 0.0, 29.482]], "symbols": ["Pt", "Se", "Se", "Pt", "Se", "Se", "Pt", "Se", "Se", "Pt", "Se", "Se", "Pt", "Se", "Se", "Pt", "Se", "Se", "Pt", "Se", "Se", "Pt", "Se", "Se", "Pt", "Se", "Se", "Pt", "Se", "Se", "Pt", "Se", "Se", "Pt", "Se", "Se", "Se", "Se", "Se", "Se", "Se", "Se", "Se", "Se", "Se", "Se", "Se", "Se", "Se", "Nb", "Nb", "Nb", "Nb", "Nb", "Nb", "Nb", "Nb", "Nb", "Nb", "Nb", "Nb", "Nb", "Se", "Se", "Se", "Se", "Se", "Se", "Se", "Se", "Se", "Se", "Se", "Se", "Se", "Se", "Se", "Se", "Se", "Se", "Se", "Se", "Se", "Se", "Se", "Se", "Se", "Se", "Nb", "Nb", "Nb", "Nb", "Nb", "Nb", "Nb", "Nb", "Nb", "Nb", "Nb", "Nb", "Nb", "Se", "Se", "Se", "Se", "Se", "Se", "Se", "Se", "Se", "Se", "Se", "Se", "Se"], "positions_A": [[-17.28, -0.117, 21.159], [-17.286, 1.995, 22.511], [-15.418, 0.95, 19.866], [-13.587, -0.112, 21.189], [-13.586, 2.013, 22.522], [-11.742, 0.956, 19.868], [-15.44, 3.073, 21.201], [-15.452, 5.207, 22.52], [-13.601, 4.15, 19.892], [-17.29, 6.263, 21.179], [-17.29, 8.402, 22.482], [-15.451, 7.324, 19.86], [-11.749, 3.084, 21.19], [-11.753, 5.217, 22.515], [-9.924, 4.159, 19.845], [-13.606, 6.278, 21.198], [-13.612, 8.411, 22.516], [-11.771, 7.35, 19.868], [-15.443, 9.464, 21.162], [-15.442, 11.584, 22.493], [-13.586, 10.529, 19.856], [-8.071, 3.08, 21.146], [-8.069, 5.201, 22.48], [-6.224, 4.142, 19.82], [-9.919, 6.276, 21.176], [-9.92, 8.393, 22.524], [-8.075, 7.336, 19.849], [-11.759, 9.466, 21.198], [-11.748, 11.592, 22.528], [-9.916, 10.518, 19.868], [-8.077, 9.451, 21.194], [-8.072, 11.58, 22.519], [-6.235, 10.503, 19.875], [-9.908, 12.648, 21.188], [-9.897, 14.784, 22.5], [-8.078, 13.7, 19.842], [0.012, -0.014, 16.544], [-0.826, 3.438, 16.633], [-3.347, 0.968, 16.559], [-5.945, -1.445, 16.522], [-8.521, -3.888, 16.627], [-1.724, 6.864, 16.538], [-4.258, 4.47, 16.574], [-6.749, 1.955, 16.582], [-9.366, -0.51, 16.629], [-2.556, 10.303, 16.52], [-5.116, 7.909, 16.555], [-7.692, 5.38, 16.584], [-10.238, 2.909, 16.578], [-1.377, 1.565, 14.929], [-2.208, 4.829, 14.938], [-4.742, 2.473, 14.955], [-7.474, 0.007, 14.94], [-9.932, -2.448, 14.936], [-3.116, 8.33, 14.904], [-5.725, 5.949, 14.957], [-8.243, 3.366, 14.969], [-10.713, 0.916, 14.933], [-3.97, -0.966, 14.902], [-6.617, -3.451, 14.925], [-9.031, 6.97, 14.948], [-0.551, 10.799, 14.916], [0.016, 0.002, 13.312], [-0.831, 3.445, 13.244], [-3.37, 0.995, 13.286], [-5.966, -1.455, 13.305], [-8.526, -3.907, 13.25], [-1.702, 6.858, 13.303], [-4.268, 4.464, 13.331], [-6.759, 1.966, 13.333], [-9.358, -0.507, 13.251], [-2.547, 10.31, 13.263], [-5.122, 7.877, 13.288], [-7.685, 5.37, 13.338], [-10.207, 2.92, 13.295], [-1.984, -0.491, 10.261], [-2.834, 2.945, 10.261], [-5.385, 0.491, 10.261], [-7.936, -1.964, 10.261], [-10.486, -4.418, 10.261], [-3.684, 6.382, 10.261], [-6.235, 3.927, 10.261], [-8.786, 1.473, 10.261], [-0.283, 5.4, 10.261], [-4.535, 9.818, 10.261], [-7.086, 7.363, 10.261], [-9.636, 4.909, 10.261], [-1.134, 8.836, 10.261], [-1.417, 1.473, 8.631], [-2.267, 4.909, 8.631], [-4.818, 2.454, 8.631], [-7.369, 0.0, 8.631], [-9.92, -2.454, 8.631], [-3.118, 8.345, 8.631], [-5.668, 5.891, 8.631], [-8.219, 3.436, 8.631], [-10.77, 0.982, 8.631], [-3.968, -0.982, 8.631], [-6.519, -3.436, 8.631], [-9.069, 6.872, 8.631], [-0.567, 10.8, 8.631], [-1.984, -0.491, 6.98], [-2.834, 2.945, 6.98], [-5.385, 0.491, 6.98], [-7.936, -1.964, 6.98], [-10.486, -4.418, 6.98], [-3.684, 6.382, 6.98], [-6.235, 3.927, 6.98], [-8.786, 1.473, 6.98], [-0.283, 5.4, 6.98], [-4.535, 9.818, 6.98], [-7.086, 7.363, 6.98], [-9.636, 4.909, 6.98], [-1.134, 8.836, 6.98]]}}, {"contact_thickness": "2 layers", "contact_strains": [0.0334, -0.0433], "area_A2": 164.59, "weight": 0.811, "values": {"electron_barrier_eV": 1.285, "hole_barrier_eV": 0.456, "work_function_of_slab_underside_eV": 5.753, "vacuum_level_change_on_adding_sheet_eV": -0.337, "rigid_work_of_separation_J_per_m2": 0.306, "spacing_between_outer_planes_A": 3.269}, "largest_force_eV_per_A": 0.018, "structure_from_learned_potential": {"cell_A": [[-11.053, -6.382, 0.0], [3.684, -12.763, 0.0], [0.0, 0.0, 29.714]], "symbols": ["Pt", "Se", "Se", "Pt", "Se", "Se", "Pt", "Se", "Se", "Pt", "Se", "Se", "Pt", "Se", "Se", "Pt", "Se", "Se", "Pt", "Se", "Se", "Pt", "Se", "Se", "Pt", "Se", "Se", "Pt", "Se", "Se", "Pt", "Se", "Se", "Pt", "Se", "Se", "Pt", "Se", "Se", "Pt", "Se", "Se", "Se", "Se", "Se", "Se", "Se", "Se", "Se", "Se", "Se", "Se", "Se", "Se", "Se", "Se", "Se", "Se", "Nb", "Nb", "Nb", "Nb", "Nb", "Nb", "Nb", "Nb", "Nb", "Nb", "Nb", "Nb", "Nb", "Nb", "Nb", "Nb", "Se", "Se", "Se", "Se", "Se", "Se", "Se", "Se", "Se", "Se", "Se", "Se", "Se", "Se", "Se", "Se", "Se", "Se", "Se", "Se", "Se", "Se", "Se", "Se", "Se", "Se", "Se", "Se", "Se", "Se", "Se", "Se", "Nb", "Nb", "Nb", "Nb", "Nb", "Nb", "Nb", "Nb", "Nb", "Nb", "Nb", "Nb", "Nb", "Nb", "Nb", "Nb", "Se", "Se", "Se", "Se", "Se", "Se", "Se", "Se", "Se", "Se", "Se", "Se", "Se", "Se", "Se", "Se"], "positions_A": [[-10.698, -28.629, 21.353], [-10.698, -26.49, 22.664], [-8.854, -27.556, 20.046], [-12.524, -25.434, 21.303], [-12.518, -23.315, 22.644], [-10.664, -24.369, 19.999], [-14.365, -22.248, 21.319], [-14.372, -20.137, 22.683], [-12.506, -21.18, 20.022], [-8.842, -25.426, 21.353], [-8.832, -23.3, 22.686], [-6.994, -24.37, 20.028], [-10.666, -22.245, 21.335], [-10.669, -20.126, 22.681], [-8.819, -21.168, 20.024], [-12.525, -19.06, 21.365], [-12.544, -16.927, 22.696], [-10.689, -17.97, 20.062], [-5.168, -25.431, 21.379], [-5.159, -23.298, 22.7], [-3.331, -24.393, 20.038], [-6.989, -22.241, 21.348], [-6.981, -20.108, 22.667], [-5.16, -21.188, 20.002], [-8.833, -19.044, 21.352], [-8.843, -16.92, 22.695], [-7.008, -17.964, 20.014], [-10.695, -15.85, 21.38], [-10.7, -13.719, 22.714], [-8.862, -14.782, 20.049], [-3.323, -22.249, 21.34], [-3.313, -20.107, 22.641], [-1.488, -21.201, 20.01], [-5.153, -19.048, 21.308], [-5.151, -16.929, 22.653], [-3.312, -17.986, 19.976], [-7.007, -15.855, 21.355], [-7.014, -13.737, 22.711], [-5.168, -14.796, 20.024], [-5.171, -12.683, 21.369], [-5.175, -10.545, 22.687], [-3.328, -11.628, 20.057], [-7.511, -7.165, 16.842], [-4.992, -4.756, 16.82], [-2.481, -2.379, 16.789], [0.056, -0.01, 16.809], [-6.568, -10.345, 16.828], [-4.028, -7.956, 16.806], [-1.525, -5.578, 16.826], [0.995, -3.189, 16.842], [-5.668, -13.53, 16.812], [-3.117, -11.135, 16.75], [-0.589, -8.781, 16.779], [1.934, -6.381, 16.843], [-4.766, -16.733, 16.829], [-2.235, -14.315, 16.77], [0.297, -11.962, 16.739], [2.838, -9.584, 16.807], [-6.023, -8.462, 15.162], [-3.494, -6.068, 15.15], [-0.963, -3.699, 15.157], [-9.48, -7.691, 15.172], [-5.113, -11.658, 15.13], [-2.564, -9.248, 15.099], [-0.028, -6.874, 15.15], [-8.556, -10.874, 15.181], [-4.204, -14.862, 15.138], [-1.663, -12.464, 15.07], [0.893, -10.069, 15.099], [-7.639, -14.063, 15.16], [-6.959, -5.284, 15.164], [-4.435, -2.898, 15.123], [1.801, -13.28, 15.105], [-6.718, -17.264, 15.151], [-7.519, -7.165, 13.498], [-4.998, -4.781, 13.476], [-2.45, -2.4, 13.462], [0.105, 0.002, 13.476], [-6.604, -10.341, 13.491], [-4.073, -7.939, 13.469], [-1.523, -5.567, 13.484], [1.015, -3.185, 13.504], [-5.681, -13.544, 13.474], [-3.155, -11.133, 13.436], [-0.59, -8.737, 13.449], [1.942, -6.359, 13.495], [-4.755, -16.748, 13.48], [-2.239, -14.359, 13.443], [0.327, -11.951, 13.428], [2.874, -9.554, 13.469], [-5.603, -6.648, 10.341], [-3.07, -4.254, 10.341], [-0.537, -1.861, 10.341], [-9.058, -5.85, 10.341], [-4.682, -9.838, 10.341], [-2.149, -7.445, 10.341], [0.384, -5.052, 10.341], [-8.136, -9.041, 10.341], [-3.761, -13.029, 10.341], [-1.228, -10.636, 10.341], [1.305, -8.243, 10.341], [-7.215, -12.232, 10.341], [-2.84, -16.22, 10.341], [-0.307, -13.827, 10.341], [2.226, -11.434, 10.341], [-6.294, -15.422, 10.341], [-6.141, -8.509, 8.678], [-3.608, -6.116, 8.678], [-1.075, -3.723, 8.678], [-9.595, -7.711, 8.678], [-5.22, -11.7, 8.678], [-2.687, -9.307, 8.678], [-0.154, -6.913, 8.678], [-8.674, -10.902, 8.678], [-4.298, -14.89, 8.678], [-1.766, -12.497, 8.678], [0.768, -10.104, 8.678], [-7.753, -14.093, 8.678], [-7.062, -5.318, 8.678], [-4.529, -2.925, 8.678], [1.689, -13.295, 8.678], [-6.832, -17.284, 8.678], [-5.603, -6.648, 7.0], [-3.07, -4.254, 7.0], [-0.537, -1.861, 7.0], [-9.058, -5.85, 7.0], [-4.682, -9.838, 7.0], [-2.149, -7.445, 7.0], [0.384, -5.052, 7.0], [-8.136, -9.041, 7.0], [-3.761, -13.029, 7.0], [-1.228, -10.636, 7.0], [1.305, -8.243, 7.0], [-7.215, -12.232, 7.0], [-2.84, -16.22, 7.0], [-0.307, -13.827, 7.0], [2.226, -11.434, 7.0], [-6.294, -15.422, 7.0]]}, "structure_after_dft": {"cell_A": [[-11.053, -6.382, 0.0], [3.684, -12.763, 0.0], [0.0, 0.0, 29.714]], "symbols": ["Pt", "Se", "Se", "Pt", "Se", "Se", "Pt", "Se", "Se", "Pt", "Se", "Se", "Pt", "Se", "Se", "Pt", "Se", "Se", "Pt", "Se", "Se", "Pt", "Se", "Se", "Pt", "Se", "Se", "Pt", "Se", "Se", "Pt", "Se", "Se", "Pt", "Se", "Se", "Pt", "Se", "Se", "Pt", "Se", "Se", "Se", "Se", "Se", "Se", "Se", "Se", "Se", "Se", "Se", "Se", "Se", "Se", "Se", "Se", "Se", "Se", "Nb", "Nb", "Nb", "Nb", "Nb", "Nb", "Nb", "Nb", "Nb", "Nb", "Nb", "Nb", "Nb", "Nb", "Nb", "Nb", "Se", "Se", "Se", "Se", "Se", "Se", "Se", "Se", "Se", "Se", "Se", "Se", "Se", "Se", "Se", "Se", "Se", "Se", "Se", "Se", "Se", "Se", "Se", "Se", "Se", "Se", "Se", "Se", "Se", "Se", "Se", "Se", "Nb", "Nb", "Nb", "Nb", "Nb", "Nb", "Nb", "Nb", "Nb", "Nb", "Nb", "Nb", "Nb", "Nb", "Nb", "Nb", "Se", "Se", "Se", "Se", "Se", "Se", "Se", "Se", "Se", "Se", "Se", "Se", "Se", "Se", "Se", "Se"], "positions_A": [[-10.712, -28.634, 21.36], [-10.707, -26.498, 22.671], [-8.873, -27.564, 20.049], [-12.537, -25.438, 21.324], [-12.527, -23.318, 22.661], [-10.683, -24.371, 20.014], [-14.377, -22.251, 21.346], [-14.386, -20.134, 22.694], [-12.524, -21.183, 20.038], [-8.857, -25.432, 21.356], [-8.842, -23.305, 22.68], [-7.009, -24.372, 20.03], [-10.683, -22.246, 21.347], [-10.684, -20.125, 22.686], [-8.836, -21.17, 20.029], [-12.542, -19.061, 21.374], [-12.556, -16.93, 22.699], [-10.705, -17.98, 20.064], [-5.18, -25.434, 21.374], [-5.172, -23.302, 22.69], [-3.338, -24.393, 20.039], [-7.003, -22.241, 21.348], [-6.996, -20.112, 22.669], [-5.166, -21.183, 20.01], [-8.849, -19.047, 21.359], [-8.86, -16.922, 22.696], [-7.016, -17.968, 20.03], [-10.711, -15.857, 21.379], [-10.711, -13.727, 22.703], [-8.874, -14.791, 20.054], [-3.334, -22.251, 21.346], [-3.326, -20.116, 22.654], [-1.498, -21.2, 20.019], [-5.164, -19.05, 21.328], [-5.166, -16.931, 22.67], [-3.321, -17.985, 20.002], [-7.02, -15.859, 21.367], [-7.027, -13.736, 22.707], [-5.176, -14.804, 20.042], [-5.182, -12.684, 21.374], [-5.188, -10.55, 22.69], [-3.34, -11.632, 20.058], [-7.473, -7.079, 16.791], [-4.956, -4.718, 16.817], [-2.446, -2.308, 16.705], [0.109, 0.084, 16.742], [-6.544, -10.254, 16.749], [-3.998, -7.875, 16.785], [-1.487, -5.536, 16.829], [1.031, -3.107, 16.745], [-5.631, -13.473, 16.778], [-3.078, -11.04, 16.685], [-0.54, -8.71, 16.77], [1.97, -6.332, 16.836], [-4.719, -16.679, 16.834], [-2.202, -14.244, 16.711], [0.361, -11.867, 16.679], [2.9, -9.519, 16.79], [-5.973, -8.338, 15.118], [-3.426, -5.979, 15.114], [-0.961, -3.737, 15.118], [-9.426, -7.575, 15.113], [-5.103, -11.642, 15.097], [-2.511, -9.093, 15.076], [0.029, -6.818, 15.12], [-8.55, -10.915, 15.135], [-4.173, -14.884, 15.101], [-1.611, -12.397, 15.042], [0.955, -9.913, 15.065], [-7.59, -14.027, 15.121], [-6.922, -5.151, 15.114], [-4.441, -2.923, 15.091], [1.847, -13.195, 15.057], [-6.655, -17.13, 15.095], [-7.474, -7.085, 13.446], [-4.956, -4.74, 13.402], [-2.426, -2.333, 13.452], [0.146, 0.09, 13.426], [-6.57, -10.258, 13.483], [-4.031, -7.87, 13.417], [-1.485, -5.534, 13.41], [1.043, -3.114, 13.498], [-5.647, -13.485, 13.434], [-3.11, -11.042, 13.433], [-0.551, -8.676, 13.393], [1.968, -6.32, 13.423], [-4.708, -16.688, 13.383], [-2.208, -14.281, 13.426], [0.374, -11.857, 13.399], [2.918, -9.492, 13.398], [-5.603, -6.648, 10.377], [-3.07, -4.254, 10.377], [-0.537, -1.861, 10.377], [-9.058, -5.85, 10.377], [-4.682, -9.838, 10.377], [-2.149, -7.445, 10.377], [0.384, -5.052, 10.377], [-8.136, -9.041, 10.377], [-3.761, -13.029, 10.377], [-1.228, -10.636, 10.377], [1.305, -8.243, 10.377], [-7.215, -12.232, 10.377], [-2.84, -16.22, 10.377], [-0.307, -13.827, 10.377], [2.226, -11.434, 10.377], [-6.294, -15.422, 10.377], [-6.141, -8.509, 8.715], [-3.608, -6.116, 8.715], [-1.075, -3.723, 8.715], [-9.595, -7.711, 8.715], [-5.22, -11.7, 8.715], [-2.687, -9.307, 8.715], [-0.154, -6.913, 8.715], [-8.674, -10.902, 8.715], [-4.298, -14.89, 8.715], [-1.766, -12.497, 8.715], [0.768, -10.104, 8.715], [-7.753, -14.093, 8.715], [-7.062, -5.318, 8.715], [-4.529, -2.925, 8.715], [1.689, -13.295, 8.715], [-6.832, -17.284, 8.715], [-5.603, -6.648, 7.035], [-3.07, -4.254, 7.035], [-0.537, -1.861, 7.035], [-9.058, -5.85, 7.035], [-4.682, -9.838, 7.035], [-2.149, -7.445, 7.035], [0.384, -5.052, 7.035], [-8.136, -9.041, 7.035], [-3.761, -13.029, 7.035], [-1.228, -10.636, 7.035], [1.305, -8.243, 7.035], [-7.215, -12.232, 7.035], [-2.84, -16.22, 7.035], [-0.307, -13.827, 7.035], [2.226, -11.434, 7.035], [-6.294, -15.422, 7.035]]}}], "notes_on_the_results": {"notes": ["in the first cell, the contact's top layer has distorted, by up to 0.10 Å, as in a charge density wave that fits this cell or by the sheet's pull, while the slab's bottom was held flat, so the barriers and the step in the vacuum level include any change that this makes in the contact", "in the second cell, the contact's top layer has distorted, by up to 0.12 Å, as in a charge density wave that fits this cell or by the sheet's pull, while the slab's bottom was held flat, so the barriers and the step in the vacuum level include any change that this makes in the contact"]}, "run_times": ["starting structure from the learned potential PET-MAD, 2 runs (114 to 138 atoms): 40 to 60 s each on 16 vCPUs (AMD EPYC).", "r²SCAN+rVV10 relaxation in our DFT code, 2 runs (114 to 138 atoms): 2,904 to 5,715 s each on 60 vCPUs (AMD EPYC, Intel Xeon).", "r²SCAN+rVV10 single point in our DFT code, 2 runs (114 to 138 atoms): 238 to 443 s each on 60 vCPUs (AMD EPYC, Intel Xeon).", "r²SCAN+rVV10 single points on the whole and its two parts in our DFT code, 2 runs (114 to 138 atoms): 260 to 291 s each on 60 vCPUs (AMD EPYC)."]}